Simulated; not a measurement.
{"formula": "LaNi2Au3", "space_group": "P6/mmm", "property": "optical response and colour of a metal", "method": {"name": "r²SCAN", "program": "dft", "known_error": "In our tests on 21 metals, its reflectance near 633 nm missed the measured one by 4 percentage points in the median, but by 19 to 28 in copper, TiN and AuAl₂, and in an earlier test by 38 in VN."}, "notes": ["The spectrum is that of independent particles, without local fields or spin–orbit coupling. The free electrons' damping isn't calculated, but taken as 0.1 eV. The transitions between bands are smeared by 0.1 eV, and their lifetimes, which would smooth peaks and dips, are left out.", "A reflectance is a flat surface's at normal incidence, and the colour is that of its mirror reflection in daylight. They and ε are means over polarisations. The film is free-standing and has that mean ε, and the sunlight is AM1.5G. The sphere is far smaller than the wavelength, and a value for a range is a mean over photon energy. The dip is the lowest clear local minimum from 390 to 750 nm, and its place is only rough.", "r²SCAN puts the filled d bands of Au too high, so any transitions from them begin too low, in a true metal by some tenths of an eV. r²SCAN misplaces the f levels of La, so the transitions from or to them are unreliable.", "The lowest plasmon is taken as the first energy at which ε₁ rises through zero with an ε₂ under 2, or under 5 if that zero is sharp. The strongest peak of energy loss can lie far higher. Over 8 eV ε₁ often grazes zero, so the plasmon can be many eV wide, and another zero could have counted. Its energy hasn't been tested against measurement."], "structure": {"cell": {"a": 5.455, "c": 4.215}, "sites": [["La", "1a", 0, 0, 0], ["Ni", "2c", "1/3", "2/3", 0], ["Au", "3g", 0.5, 0, 0.5]], "relaxed_in": "r²SCAN", "starting_structure": "a calculated one from the Alexandria database"}, "values": {"unscreened_plasma_energy_of_free_electrons_eV": 3.3, "least_unscreened_plasma_energy_over_polarisations_eV": 3.18, "polarisation_of_plasmon_and_onset": "none, as they are those of the mean ε", "lowest_plasmon_eV": 9.66, "interband_onset_eV": null, "reflectance_percent": {"450 nm": 57, "550 nm": 57, "633 nm": 64, "650 nm": 65}, "permittivity_at_633_nm": {"ε1": -9.4, "ε2": 18}, "dip_in_reflectance": {"wavelength_nm": 390, "reflectance_percent": 53}, "interband_ε2": {"0.5 eV": 98, "0.75 eV": 105, "1 eV": 56, "1.25 eV": 32, "1.5 eV": 24, "2 eV": 17, "3 eV": 11, "5 eV": 5.1}, "plasmonic_quality_−ε1/ε2_at_633_nm": 0.51, "colour_CIELAB": {"L*": 81, "a*": 5, "b*": 1, "C*": 5}, "sunlight_absorbed_by_an_opaque_piece_percent": 35, "daylight_through_a_10_nm_film_percent": 27, "width_of_hyperbolic_range_eV": 0.0, "absorption_of_a_small_sphere_in_water_um2_per_um3": {"400 to 700 nm": 18, "700 to 1350 nm": 4.3}, "mean_interband_ε2_from_800_to_2500_nm": 62}, "ground_state": {"method": "r²SCAN", "program": "dft", "energy_above_hull_meV_per_atom": 130, "magnetic_order": "none"}, "notes_on_the_results": {"notes": ["The free electrons' plasma energy is 3.30 eV (3.2 across c and 3.5 along c). The mean ε₁ first rises through zero at 0.31 eV, but with an ε₂ of 90 that is too damped to count as a plasmon. The lowest zero that is sharp, or has little loss, is the plasmon at 9.66 eV. By axis, the lowest plasmons are: none under 8 eV (a zero at 0.30 eV is too damped) across c and 4.49 eV (a zero at 0.32 eV is too damped) along c.", "Up to 8 eV, the mean ε₂ of the transitions between bands has local peaks of 111 at 0.6 eV and 5.6 at 6.6 eV. It is already over 1 at 0.3 eV, the lowest energy that is looked at, so no onset is given. A clear window, in which it stays under 1 just above the plasmon, is looked for only where the plasmon lies under 5 eV.", "At 633 nm, depending on the polarisation, it reflects 65% across c and 61% along c, a contrast of 5 points by the unrounded values.", "Between 0.5 and 5 eV, a small sphere of it in water absorbs with its most prominent peak at 4.16 eV, where its cross-section for each volume is 81 μm² per μm³ and ε is −1.8 + 3.0i for the polarisation that absorbs most. The sphere's plasmon needs ε₁ near −3.5 and a small ε₂.", "From 6.57 eV to 8 eV, the highest that is looked at, ε₁ is negative for one polarisation and positive for another, and that is the widest of several such stretches. But to count as hyperbolic it has to be larger in size than ε₂ in both, and no such range is 0.05 eV wide. Within that stretch it comes nearest at 7.52 eV, where ε is −2.0 + 4.9i across c and 1.1 + 4.3i along c."]}, "run_times": {"this_property": ["r²SCAN single point with independent-particle optics (6 atoms, 640 k-points, 109 bands, k·p interpolation between the k-points): 70 s on 4 vCPUs (Intel Xeon)."]}}